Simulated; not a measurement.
{"formula": "Hf2ZnAl2", "space_group": "C2/m", "property": "plasma frequency and Fermi velocity", "method": {"name": "r²SCAN", "program": "The DFT code and BoltzTraP2 26.3.1", "known_error": "In our tests on 28 metals, its plasma frequencies missed the measured ones by 13% in the median and were mostly too high, most of all in the magnets Fe and FeSn, at 1.7 and 2.6 times the measured."}, "notes": ["BoltzTraP2 interpolated the bands from 884 irreducible k-points. The sums over the Fermi surface are at 300 K, without spin–orbit coupling. The plasma frequency is Drude's, unscreened. All electrons are taken to have one mean free path λ, which isn't calculated. Correlations that make electrons heavier are left out."], "caution": "The crystal's structure or ground state is in some doubt; see the notes after the results.", "structure": {"cell": {"a": 10.017, "b": 4.083, "c": 9.684, "beta": 115.45}, "sites": [["Hf", "4i", 0.0036, 0, 0.3274], ["Hf", "4i", 0.1803, 0, 0.1001], ["Zn", "4i", 0.2851, 0, 0.6704], ["Al", "4i", 0.3557, 0, 0.4338], ["Al", "4i", 0.4663, 0, 0.1135]], "relaxed_in": "r²SCAN", "starting_structure": "a calculated one from the Alexandria database"}, "values": {"plasma_frequency_eV": 3.06, "rms_fermi_velocity_1e5_m_per_s": 3.53, "resistivity_times_mean_free_path_1e-16_ohm_m2": 19.9, "lowest_plasma_frequency_eV": 2.46, "highest_plasma_frequency_eV": 3.71, "resistivity_times_mean_free_path_along_best_axis_1e-16_ohm_m2": 13.7, "resistivity_times_mean_free_path_along_worst_axis_1e-16_ohm_m2": 31.2}, "ground_state": {"method": "r²SCAN", "program": "dft", "energy_above_hull_meV_per_atom": 71, "magnetic_order": "none"}, "notes_on_the_results": {"notes": ["The plasma frequency is 3.71 eV at 11° from the normal to the ab plane, 2.89 at 11° from a and 2.46 along b, with a root mean square of 3.06. On their own k-mesh, these sums have 0.52 states per eV and atom at the Fermi level.", "The resistivity times λ is 13.7 × 10⁻¹⁶ Ω m² at 19° from the normal to the ab plane, 22.0 at 19° from a and 31.2 along b, with a harmonic mean of 19.9.", "The remaining notes are on the crystal's structure and ground state.", "The crystal's relaxation moved far from the starting structure."]}, "run_times": {"this_property": ["r²SCAN single point with band energies, 5 runs (10 atoms, 288 k-points): from 12 s (bands at 134 k-points) to 22 s (bands at 884 k-points) on 16 vCPUs (AMD EPYC), summing to 92 s.", "BoltzTraP2, band interpolation and Boltzmann transport, 3 runs (10 atoms, 6 bands): from 3 s (134 irreducible k-points) to 5 s (884 irreducible k-points) on 4 vCPUs (Intel Xeon), summing to 11 s.", "Together these used 25 vCPU-minutes."]}}